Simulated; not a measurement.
{"formula": "Mn4As3", "space_group": "C2/m", "property": "surface energy and work function", "of": {"face": "(0 0 1)", "terminations": ["half a plane of Mn, with Mn at 1.02 Å and As at 1.10 Å beneath it as cut", "half a plane of Mn, with As at 1.41 Å, Mn at 1.52 Å, As at 1.62 Å, Mn at 3.04 Å and MnAs at 4.07 Å beneath it as cut"]}, "method": {"name": "r²SCAN on a slab", "program": "dft", "known_error": "In our r²SCAN tests on four faces of Fe and Ni, work functions were 0.25 to 1.0 eV too low, and Fe's mean surface energy matched measurement; other magnets' are untested."}, "notes": ["The slab was started in the crystal's magnetic order, and no other was tried at the face.", "The surface stress is rough: in our test on one face of a metal, it went from 0.8 to 1.9 N/m with the mesh and the thickness.", "The moments are sizes, for each element's outermost atoms, however deep those lie. Each is within a sphere whose radius is about 0.4 of its atom's shortest bond, so a change in that bond at the face changes the value by that alone.", "The cut leaves half of one plane on each side, and a face that ends in a whole plane can have very different values.", "The cut breaks 19.8 Mn–As (2.48 to 2.74 Å) and 2.0 Mn–Mn (2.90 Å) bonds per nm², for the two new faces together.", "The slab's two sides differ, so its energy and stress are their means, and any pair of numbers is in the order of the terminations.", "The slab is bare and stoichiometric. A learned potential (PET-OMat) chose its cut and starting positions, from which r²SCAN relaxed it, with its middle held. A reconstruction may have been missed, and no other thickness was tried.", "The remaining notes are on the crystal's structure and ground state.", "A non-collinear magnetic order, of which none was calculated, may be lower.", "r²SCAN can give a metal moments that are too large, or that the real one lacks, and can choose the wrong order.", "r²SCAN's large moments on Mn made several metals' volumes over 5% too large in our tests."], "caution": "The crystal's structure or ground state is in some doubt; see the notes after the results.", "values": {"mean_surface_energy_J_per_m2": 0.84, "work_function_eV": [3.91, 4.25], "mean_tensile_surface_stress_averaged_over_directions_N_per_m": 0.3, "outer_atoms_move_out_from_slab_middle_A": [{"Mn": -0.69}, {"Mn": -0.49}], "moment_within_spheres_of_topmost_atoms_μB": [{"Mn": 3.88}, {"Mn": 3.96}], "their_moment_within_spheres_in_the_crystal_μB": [{"Mn": 3.94}, {"Mn": 3.94}]}, "structure": {"cell": {"a": 13.679, "b": 3.69, "c": 9.554, "beta": 100.82}, "sites": [["Mn", "2a", 0, 0, 0], ["Mn", "2c", 0, 0, 0.5], ["Mn", "4i", 0.2221, 0, 0.1621], ["Mn", "4i", 0.3455, 0, 0.5526], ["Mn", "4i", 0.4343, 0, 0.2703], ["As", "4i", 0.0666, 0, 0.2762], ["As", "4i", 0.1843, 0, 0.6515], ["As", "4i", 0.3628, 0, 0.011]], "relaxed_in": "r²SCAN", "starting_structure": "a calculated one from the Materials Project", "slab": {"atoms": 56, "thickness_A": 18.8, "surface_cell": {"a": 7.08, "b": 7.38, "gamma": 74.9}}}, "ground_state": {"method": "r²SCAN", "program": "dft", "energy_above_hull_meV_per_atom": 0, "magnetic_order": "antiferromagnetic", "kind_of_order_is_decided_in_this_method": false}, "notes_on_the_results": {"notes": ["Another cut of this face gives 0.83 J/m², as the mean of its two sides.", "Another cut of this face gives 0.79 J/m², as the mean of its two sides.", "The remaining notes are on the crystal's structure and ground state.", "Learned potentials relaxed some other structures of this formula and put them higher, and DFT didn't calculate them, so one may still be lower.", "The magnetic order is undecided, since the lowest states are too close to rank with confidence.", "In its magnetic order, a distortion shifts atoms by up to 0.04 Å, which is averaged out in the structure that is given."]}, "run_times": {"this_property": ["The learned potential PET-OMat, first guess at the structure, which DFT may not use (28 atoms): 12 s on 4 vCPUs (Intel Xeon).", "The learned potential PET-OMat, screening and relaxations of candidate slabs, 3 runs (at most 96 atoms): from 54 s (1 face) to 2.4 min (8 faces) on 16 vCPUs (AMD EPYC), summing to 4.9 min.", "r²SCAN relaxation in a fixed cell, 7 runs (spin-polarised, cell with vacuum): from 14 min (28 atoms, 60 k-points, 5 steps) to 2.0 h (56 atoms, 30 k-points, 5 steps) on 16 vCPUs, summing to 10 h.", "r²SCAN single point, 9 runs (spin-polarised): from 8.3 min (28 atoms, 480 k-points) to 46 min (56 atoms, 64 k-points, cell with vacuum) on 32 vCPUs, summing to 3.4 h.", "r²SCAN single point, 2 runs (spin-polarised, cell with vacuum): 8.9 min (28 atoms, 120 k-points) and 89 min (56 atoms, 45 k-points) on 16 vCPUs.", "Together these used 296 vCPU-hours.", "These runs were for 7 cuts of its faces together."]}}